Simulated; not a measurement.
{"formula": "Na2MgB4N4H20", "space_group": "I4_1/a", "property": "Bader charges", "method": {"name": "r²SCAN, with Bader's analysis of the density", "program": "our DFT code", "known_error": "In our tests on over 100 crystals, our DFT code's and VASP's mean charges of an element differed by 0.01 e in the median, and by about 0.3 e at most, in perchlorates, where our DFT code's match a calculation with all the electrons."}, "notes": ["Sites are numbered by element in the order of the structure's list, and are given only where an element's atoms differ by 0.05 e or more.", "A Bader charge is not an oxidation state: in a salt it's usually smaller, and in an alloy it also counts how the atoms share the space.", "Our own script averages the atoms' charges, and gives any maximum of the density on a bond between two like atoms of a non-metal or metalloid to those atoms.", "The remaining notes are on the crystal's structure and ground state.", "The gap in r²SCAN is typically 20 to 30% too narrow, by our tests."], "values": {"mean_charges_e": {"Na": 0.9, "Mg": 1.72, "B": 1.94, "N": -1.54, "H": -0.25}, "charges_of_unlike_sites_e": {"H1": -0.67, "H2": 0.37, "H3": -0.67, "H4": -0.69, "H5": 0.38}, "mean_basin_volumes_Å3": {"Na": 10.3, "Mg": 5.6, "B": 3.1, "N": 16.3, "H": 8.3}}, "structure": {"origin_choice": 2, "cell": {"a": 9.368, "c": 12.299}, "sites": [["Na", "8c", 0, 0, 0], ["Mg", "4b", 0, 0.25, 0.625], ["B", "16f", 0.0444, 0.0049, 0.2288], ["N", "16f", 0.1302, 0.3769, 0.7221], ["H", "16f", -0.0115, 0.4081, 0.2992], ["H", "16f", 0.0675, 0.0831, 0.4646], ["H", "16f", 0.0653, 0.0417, 0.8122], ["H", "16f", 0.1126, 0.0684, 0.158], ["H", "16f", 0.1612, 0.0302, 0.5667]], "relaxed_in": "r²SCAN", "starting_structure": "a measured one from the Crystallography Open Database"}, "ground_state": {"method": "r²SCAN", "program": "our DFT code", "energy_above_hull_meV_per_atom": 37, "magnetic_order": "none"}, "run_times": {"this_property": ["Our DFT code, r²SCAN single point with Bader charges (62 atoms, 4×4×4 k-mesh): 26 s on 16 vCPUs (AMD EPYC)."]}}